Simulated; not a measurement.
{"formula": "Ba2In6Sn3", "space_group": "P-62m", "property": "relaxed structure and formation energy", "method": {"name": "r²SCAN", "program": "dft", "known_error": "On alloys and other crystals with few anions or none in our tests, it missed measured formation enthalpies by 0.05 eV per atom and volumes by 1.5% on average. Its competing phases and elements may have used any of our builds. Put on one zero, their energies agreed within 0.13 meV per atom in nine of ten, but about one magnetic run in fifty ended in another state."}, "notes": ["A learned potential took the relaxation's first steps, and DFT finished it. No distortion of lower symmetry was looked for, except any that an order of spins or orbitals brings, so the crystal may be unstable against one.", "The values with spin–orbit coupling rest on a further run, with no atom moved. All the others leave it out.", "The hull is built from a list of measured and predicted phases of these elements, in the same method. Most of those were relaxed by a learned potential and then loosely by DFT, which in a few left the potential's cell as it was.", "The states at the Fermi level are averaged over about 0.1 eV.", "A label such as In1 counts that element's sites, in the structure's order.", "The formation energy is relative to bcc Ba, tetragonal In and grey Sn.", "Our list of phases has no other structure of this formula, so none was compared.", "r²SCAN puts grey tin, the reference for Sn, about 0.1 eV per atom too far below white tin, the metal (against the real difference in Mehl et al., arXiv:2010.07168). So a metal's formation energy can be about 0.1 eV too high for each Sn atom, as our fit to measured intermetallics also finds, with a wide scatter. That changes its energy above the hull only where elemental Sn is a competing phase."], "caution": "Some of these results are doubtful; see the notes after them.", "values": {"formation_energy_eV_per_atom": -0.331, "energy_above_hull_meV_per_atom": 114, "cohesive_energy_eV_per_atom": 2.9, "band_gap_eV": 0.0, "states_at_fermi_level_per_eV_per_atom": 0.47, "unenhanced_sommerfeld_coefficient_mJ_per_K2_per_mol_of_atoms": 1.1, "density_g_per_cm3": 6.3, "volume_Å3_per_atom": 31.62, "magnetic_order": "none", "formation_energy_with_spin_orbit_eV_per_atom": -0.333, "band_gap_with_spin_orbit_eV": 0.0, "states_at_fermi_level_with_spin_orbit_per_eV_per_atom": 0.47, "dimensions_of_bonding": 3, "is_polar": false, "nearest_neighbours_Å": {"In–Sn": 2.98, "Ba–Sn": 3.7}, "neighbours": {"Ba": "6 Sn at 3.70 Å and 9 In (3 at 3.93 and 6 at 4.06 Å)", "In1": "2 Sn at 2.99 Å, 6 In (2 at 3.03 and 4 at 3.32 Å) and 2 Ba at 3.93 Å", "In2": "3 Sn (1 at 2.98 and 2 at 3.24 Å), 4 In at 3.32 Å and 4 Ba at 4.06 Å", "Sn": "5 In (1 at 2.98, 2 at 2.99 and 2 at 3.24 Å) and 4 Ba at 3.70 Å"}, "lowest_mixture_of_other_formulas": [{"formula": "BaIn4", "space_group": "I4/mmm", "share_of_atoms": 0.682, "formation_energy_eV_per_atom": -0.513, "structure_is_from": "the Materials Project"}, {"formula": "Sn", "share_of_atoms": 0.182}, {"formula": "BaSn2", "space_group": "P-3m1", "share_of_atoms": 0.136, "formation_energy_eV_per_atom": -0.696, "structure_is_from": "the Materials Project"}], "energy_above_that_mixture_meV_per_atom": 114}, "structure": {"cell": {"a": 9.262, "c": 4.682}, "sites": [["Ba", "2c", "1/3", "2/3", 0], ["In", "3f", 0.1891, 0, 0], ["In", "3g", 0.7119, 0, 0.5], ["Sn", "3g", 0.3899, 0, 0.5]], "relaxed_in": "r²SCAN", "before_relaxation": {"source": "a calculated one from the Alexandria database", "space_group": "P-62m", "cell": {"a": 9.149, "c": 4.923}, "sites": [["Ba", "2c", "1/3", "2/3", 0], ["In", "3f", 0.1937, 0, 0], ["In", "3g", 0.7167, 0, 0.5], ["Sn", "3g", 0.3898, 0, 0.5]]}}, "notes_on_the_results": {"notes": ["In a separate calculation of its elastic constants at 0 K, a strain lowered the structure's energy, so it came out mechanically unstable. These values are for it undistorted.", "No lower state came from starting with parallel or opposed spins."]}, "run_times": {"relaxation_and_ground_state": ["The learned potential PET-MAD, first guess at the structure, which DFT may not use (11 atoms): 18 s on 4 vCPUs (AMD EPYC).", "r²SCAN single point, 5 runs (11 atoms): from 17 s (128 k-points, light settings) to 39 s (396 k-points) on 4 vCPUs (Intel Xeon), summing to 2.5 min.", "r²SCAN single point, 5 runs (spin-polarised, light settings): from 11 s (22 atoms, 4×4×4 k-mesh) to 34 s (22 atoms, 64 k-points) on 16 vCPUs, summing to 1.7 min.", "r²SCAN relaxation, 2 runs (11 atoms): 19 s (396 k-points, 6 steps) and 21 s (128 k-points, 7 steps) on 16 vCPUs.", "r²SCAN single point with band energies (11 atoms, 225 k-points, bands at 84 k-points): 10 s on 16 vCPUs (AMD EPYC).", "r²SCAN single point with density of states (11 atoms, 96 k-points, 768-point k-mesh for the density of states): 9 s on 16 vCPUs (AMD EPYC).", "r²SCAN+SOC single point with density of states (11 atoms, 96 k-points, 768-point k-mesh for the density of states): 53 s on 16 vCPUs (Intel Xeon).", "Together these used 68 vCPU-minutes."]}}